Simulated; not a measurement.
{"formula": "Rh5Ga4Al", "space_group": "P4/mmm", "property": "optical response and colour of a metal", "method": {"name": "r²SCAN", "program": "dft", "known_error": "In our tests on 21 metals, its reflectance near 633 nm missed the measured one by 4 percentage points in the median, but by 19 to 28 in copper, TiN and AuAl₂, and in an earlier test by 38 in VN."}, "notes": ["The spectrum is that of independent particles, without local fields or spin–orbit coupling. The free electrons' damping isn't calculated, but taken as 0.1 eV. The transitions between bands are smeared by 0.1 eV, and their lifetimes, which would smooth peaks and dips, are left out.", "A reflectance is a flat surface's at normal incidence, and the colour is that of its mirror reflection in daylight. They and ε are means over polarisations. The film is free-standing and has that mean ε, and the sunlight is AM1.5G. The sphere is far smaller than the wavelength, and a value for a range is a mean over photon energy. The dip is the lowest clear local minimum from 390 to 750 nm, and its place is only rough.", "The lowest plasmon is taken as the first energy at which ε₁ rises through zero with an ε₂ under 2, or under 5 if that zero is sharp. The strongest peak of energy loss can lie far higher. Over 8 eV ε₁ often grazes zero, so the plasmon can be many eV wide, and another zero could have counted. Its energy hasn't been tested against measurement."], "values": {"unscreened_plasma_energy_of_free_electrons_eV": 4.84, "least_unscreened_plasma_energy_over_polarisations_eV": 4.53, "polarisation_of_plasmon_and_onset": "none, as they are those of the mean ε", "lowest_plasmon_eV": 19.5, "interband_onset_eV": null, "reflectance_percent": {"450 nm": 47, "550 nm": 45, "633 nm": 43, "650 nm": 43}, "permittivity_at_633_nm": {"ε1": 4.1, "ε2": 13}, "dip_in_reflectance": {"wavelength_nm": 620, "reflectance_percent": 42}, "interband_ε2": {"0.5 eV": 15, "0.75 eV": 22, "1 eV": 22, "1.25 eV": 19, "1.5 eV": 17, "2 eV": 13, "3 eV": 12, "5 eV": 4.9}, "colour_CIELAB": {"L*": 73, "a*": -2, "b*": -2, "C*": 3}, "sunlight_absorbed_by_an_opaque_piece_percent": 48, "daylight_through_a_10_nm_film_percent": 29, "width_of_hyperbolic_range_eV": 0.0, "absorption_of_a_small_sphere_in_water_um2_per_um3": {"400 to 700 nm": 15, "700 to 1350 nm": 7.5}, "mean_interband_ε2_from_800_to_2500_nm": 19}, "structure": {"cell": {"a": 2.997, "c": 14.994}, "sites": [["Rh", "1a", 0, 0, 0], ["Rh", "2g", 0, 0, 0.2009], ["Rh", "2g", 0, 0, 0.4011], ["Ga", "2h", 0.5, 0.5, 0.1003], ["Ga", "2h", 0.5, 0.5, 0.301], ["Al", "1d", 0.5, 0.5, 0.5]], "relaxed_in": "r²SCAN", "starting_structure": "a calculated one from the Alexandria database"}, "ground_state": {"method": "r²SCAN", "program": "dft", "energy_above_hull_meV_per_atom": 1, "magnetic_order": "none"}, "notes_on_the_results": {"notes": ["The free electrons' plasma energy is 4.84 eV (5.0 across c and 4.5 along c). The mean ε₁ first rises through zero at 1.59 eV, but with an ε₂ of 16 that is too damped to count as a plasmon. The lowest zero that is sharp, or has little loss, is the plasmon at 19.50 eV.", "Up to 8 eV, the mean ε₂ of the transitions between bands has local peaks of 23 at 0.9 eV, 16 at 2.4 eV and 12 at 6.3 eV. It is already over 1 at 0.3 eV, the lowest energy that is looked at, so no onset is given. A clear window, in which it stays under 1 just above the plasmon, is looked for only where the plasmon lies under 5 eV.", "Between 0.5 and 5 eV, a small sphere of it in water absorbs with its most prominent peak at 4.44 eV, where its cross-section for each volume is 56 μm² per μm³ and ε is 0.14 + 6.3i. The sphere's plasmon needs ε₁ near −3.5 and a small ε₂.", "From 1.54 eV to 1.67 eV, ε₁ is negative for one polarisation and positive for another. But to count as hyperbolic it has to be larger in size than ε₂ in both, and no such range is 0.05 eV wide. Within that stretch it comes nearest at 1.62 eV, where ε is 0.59 + 16i across c and −0.59 + 16i along c."]}, "run_times": {"this_property": ["r²SCAN single point with independent-particle optics (10 atoms, 400 k-points, 140 bands, k·p interpolation between the k-points): 2.3 min on 4 vCPUs (AMD EPYC)."]}}